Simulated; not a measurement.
{"formula": "ZnGe2F6", "space_group": "C2/c", "property": "band gap under pressure", "method": {"name": "r²SCAN, from cells of slightly less and more volume with the shape and atoms relaxed, at 0 K", "program": "dft", "known_error": "In our tests of r²SCAN on nine mostly stiff crystals without moments, the gap's dE/d ln V was on average 1.0 eV from the measured one and its dE/dP 7 meV per GPa, though a soft crystal's error per GPa can be many times that."}, "notes": ["The remaining notes are on the crystal's structure and ground state.", "The gap of a halide in r²SCAN is typically 25 to 35% too narrow, by our tests."], "caution": "Some of these results are doubtful; see the notes after them.", "structure": {"cell": {"a": 9.24, "b": 11.02, "c": 5.406, "beta": 104.39}, "sites": [["Zn", "4e", 0, 0.07, 0.25], ["Ge", "8f", 0.1536, 0.3712, 0.145], ["F", "8f", 0.1011, 0.3731, 0.4565], ["F", "8f", 0.1196, 0.0631, 0.6118], ["F", "8f", 0.139, 0.2014, 0.1584]], "relaxed_in": "r²SCAN", "starting_structure": "a calculated one from the Alexandria database"}, "values": {"gap_slope_with_pressure_meV_per_GPa": -99.4, "gap_slope_with_log_volume_eV": 1.88, "least_direct_gap_slope_with_log_volume_eV": 0.8, "hydrostatic_bulk_modulus_GPa": 18.9}, "ground_state": {"method": "r²SCAN", "program": "dft", "energy_above_hull_meV_per_atom": 111, "band_gap_eV": 4.53, "magnetic_order": "none"}, "notes_on_the_results": {"notes": ["With 2% less and more volume (steps of 0.02 in ln V), and the shape and atoms relaxed, the pressure changes by +0.37 and −0.38 GPa, which is a bulk modulus of 18.9 GPa. Each 1% of volume changes a by 0.18%, b by 0.12% and c by 0.65%, and the angles too.", "The r²SCAN gap changes by −39 meV when squeezed and by +36 meV when stretched, so dE/d ln V is 1.88 eV and dE/dP is −99.4 meV per GPa.", "The least direct gap changes by −16 meV when squeezed and by +15 meV when stretched, so its dE/d ln V is 0.80 eV and its dE/dP is −42.3 meV per GPa.", "A small strain leads to a lower energy, so the structure may be unstable, and these results are for it with its symmetry kept.", "A slope of under 1 eV in the volume is within the method's error, so even its sign is unsure."]}, "run_times": {"this_property": ["r²SCAN relaxation in a fixed cell, 7 runs (18 atoms, 168 k-points): from 16 s (1 step) to 41 s (7 steps) on 16 vCPUs (Intel Xeon), summing to 3.5 min.", "r²SCAN single point with band energies, 3 runs (18 atoms, 45 k-points, bands at 42 k-points): 7 to 13 s each on 16 vCPUs (Intel Xeon), summing to 31 s.", "Together these used 64 vCPU-minutes."]}}